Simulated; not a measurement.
{"formula": "Ba3Te2O9", "space_group": "P6_3/mmc", "property": "point defect", "of": {"defect": "C on O's site", "site": ["O", "6h", 0.8572, 0.7144, 0.25]}, "method": {"name": "HSE06 supercell at one k-point, with the atoms held where r²SCAN left them after a search in PBEsol, and corrected for its size", "program": "VASP 6.6.1, with our DFT code for the band gap and the permittivities, and pydefect 0.10.1 for the correction", "known_error": "Only two deep acceptors' levels were checked, which were 0.06 and 0.13 eV deeper than measured."}, "notes": ["VASP then ran HSE06 on seven of the defect's structures and on the perfect cell, with the atoms held. Those are the states that were stable in r²SCAN or might become so, and the hybrid hasn't tested any other charge. The valence-band top is the perfect cell's highest level, moved by r²SCAN's step from its k-point to the true top, and the gap of 4.5 eV is HSE06's by our DFT code. These values leave out spin–orbit coupling, which hardly changes the ground state's gap.", "The remaining notes are on the crystal's structure and ground state.", "The gap in r²SCAN is typically 20 to 30% too narrow, by our tests."], "caution": "Some of these results are doubtful; see the notes after them.", "structure": {"cell": {"a": 5.88, "c": 14.359}, "sites": [["Ba", "2c", "1/3", "2/3", 0.25], ["Ba", "4f", "1/3", "2/3", 0.5608], ["Te", "4e", 0, 0, 0.1495], ["O", "6h", 0.8572, 0.7144, 0.25], ["O", "12k", 0.1634, 0.3268, 0.0911]], "relaxed_in": "r²SCAN", "starting_structure": "a measured one from the Crystallography Open Database"}, "values": {"host_band_gap_eV": 4.49, "stable_charges": null, "transition_levels": [{"charges": "+4/+2", "above_valence_band_eV": 1.76, "below_conduction_band_eV": 2.73}, {"charges": "+2/+1", "above_valence_band_eV": 3.28, "below_conduction_band_eV": 1.21}, {"charges": "+1/-1", "above_valence_band_eV": null, "below_conduction_band_eV": null}, {"charges": "-1/-2", "above_valence_band_eV": null, "below_conduction_band_eV": null}]}, "ground_state": {"method": "r²SCAN", "program": "our DFT code", "energy_above_hull_meV_per_atom": 0, "magnetic_order": "none"}, "notes_on_the_results": {"notes": ["Charges from +4 to −2 were calculated, in a supercell of 84 atoms whose images lie 10.2 Å apart. There, at one mean-value k-point, away from Γ, VASP relaxed 27 defect structures with PBEsol, and then, with r²SCAN, the best at each charge that the defect held. A relaxation stops, often at its first step in the second functional, once it is predicted to gain under 4 meV more in the first or 8 meV in the second, and that gain is counted. One that runs out of steps may have up to 50 meV left. The size correction (after Kumagai and Oba) uses a static permittivity of 15.2 to 17.3 by axis. Of two sites it is on the one that is lowest at a charge of −2, by 0.97 eV in PBEsol. Its other charges were started only there, and on another site its levels may differ.", "The study in r²SCAN has these doubts. At a charge of −1, but for the move of the conduction-band bottom to HSE06's, electrons are bound hardly more deeply than in the perfect crystal, if at all, and may lie on the host. So that charge isn't counted. The closed shell at a charge of 0 came out unstable beside a stable open one, from whose structure it wasn't started. So a lower form or spin of it may have been missed, and its energy and levels aren't settled. Whether a charge more negative than 0 is stable isn't known, since that turns on an energy that this method can't give. The hybrid ran only on its structures, so a level beside a charge of 0 and −1 isn't settled here either.", "As the Fermi level rises through the gap, the defect's charge seems to go from +4 to +2, then +1, then −1, then −2. (+4/+2) lies 1.76 eV above the valence-band top and 2.73 eV below the conduction-band bottom. It takes more than one electron at once (negative U), and there the charge +3 lies 0.69 eV higher. (+2/+1) lies 3.28 eV above the valence-band top and 1.21 eV below the conduction-band bottom. (+1/−1) isn't settled, and came out 3.58 eV above the valence-band top and 0.91 eV below the conduction-band bottom. It takes more than one electron at once (negative U), and there the charge 0 lies 0.31 eV higher. (−1/−2) isn't settled, and came out 4.04 eV above the valence-band top and 0.45 eV below the conduction-band bottom.", "Counting from the valence-band top, the study from r²SCAN's energies, in the same gap, has (+4/+2) at 1.80 eV; (+2/+1) at 3.26 eV; (+1/−1) at 3.67 eV; (−1/−2) at 3.88 eV. Not all of that study's levels are settled.", "At a charge of −2, it has 3 O at 1.37 Å and 1 Te at 2.16 Å, where O had 2 Te at 2.05 Å and 2 Ba at 2.95 Å (of which 2 Ba are now 4.46 to 4.49 Å away and 1 Te is now 2.90 Å away), and lies 3.1 Å off the site, and one Te atom has moved 1.2 Å off its site. At a charge of −1, with one unpaired electron and 54% of the atoms' spin on one Te, it has 3 O at 1.26 to 1.30 Å, where O had 2 Te at 2.05 Å and 2 Ba at 2.95 Å (of which 2 Ba are now 5.02 Å away and 2 Te are now 2.61 to 3.30 Å away), and lies 3.7 Å off the site, and 3 O atoms have moved 1.0 to 1.4 Å off their sites. At a charge of +1, with one unpaired electron and 95% of the atoms' spin on one Te and six O, it has 3 O at 1.27 to 1.30 Å, where O had 2 Te at 2.05 Å and 2 Ba at 2.95 Å (of which 2 Ba are now 4.69 Å away and 2 Te are now 2.62 to 3.16 Å away), and lies 3.4 Å off the site, and one Te atom has moved 1.5 Å away from the defect's site. At a charge of +2, it has 3 O at 1.27 to 1.30 Å, where O had 2 Te at 2.05 Å and 2 Ba at 2.95 Å (of which 2 Ba are now 4.70 Å away and 2 Te are now 2.62 to 3.20 Å away), and lies 3.4 Å off the site, and one Te atom has moved 1.5 Å away from the defect's site. At a charge of +4, it has 3 O at 1.25 to 1.38 Å, where O had 2 Te at 2.05 Å and 2 Ba at 2.95 Å (of which 2 Ba are now 4.42 Å away and 2 Te are now 2.71 to 3.00 Å away), and lies 3.1 Å off the site, and one Te atom has moved 1.9 Å away from the defect's site.", "At a charge of +2, HSE06 leaves a force of 1.0 eV/Å, net of any in the perfect cell, on an atom, so that state might gain up to some tenths of an eV by relaxing.", "No charge more positive than +4 was calculated, though it may reach one, so a level may be missing. At a charge of −2, −1, +1, +2 and +4 it has moved so far that it is really an interstitial beside a vacancy. Only the nearest neighbours are listed, so longer bonds may be left out.", "HSE06 often makes so wide a gap too narrow, by a few tenths of an eV or, in the widest, by over 2 eV, so levels may lie further from one edge or both than is given, and one just inside the true gap may be missed."]}, "run_times": {"this_property": ["Our DFT code, HSE06 single point with band energies (28 atoms, 32 k-points, bands at 1 k-point): 1.8 min on 16 vCPUs (AMD EPYC).", "Our DFT code, r²SCAN single point with band energies (28 atoms, 50 k-points, bands at 4 k-points): 19 s on 4 vCPUs (AMD EPYC).", "Our DFT code, r²SCAN DFPT Γ-point phonons, permittivity and Born charges with their ground state (28 atoms, 32 k-points, further k-points of its own for the field's response): 91 s on 16 vCPUs (AMD EPYC).", "pydefect, finite-size charge corrections, 33 runs: 2 to 3 s each on 4 vCPUs, summing to 80 s.", "Its runs, timed or not, include those on the perfect crystal, and the semilocal search for the defect's structures."]}}